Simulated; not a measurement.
{"formula": "Sr2ZnHfS5", "space_group": "Cmc2_1", "property": "Seebeck coefficient against doping and temperature", "of": {"carriers": "electrons"}, "method": {"name": "Boltzmann equation at a constant relaxation time, on HSE06's bands with spin–orbit coupling, as our own script fitted them to its levels and r²SCAN's", "program": "The DFT code and BoltzTraP2 26.3.1", "known_error": "In our only tests with gaps over 1 eV in r²SCAN, on three oxides and TiCoSb, whose gaps reach 2.2 eV, it fell short of all 14 measured coefficients, typically by a third. Our checks add no k-points between the lines that a note describes, so a value can occasionally be off by several times what they show, above all where many bands cross near an edge, as in a supercell."}, "notes": ["Each mass is that of one parabolic band with as many electrons and the same conductivity or Seebeck coefficient.", "While one sign of carrier conducts, the coefficient depends on how the relaxation time changes with energy, and not on its length. The second set of values has scattering in proportion to the density of states, which in doped crystals missed measurements by more, nearly always falling short, and sometimes had the wrong sign.", "The highest power factor is sought among the dopings of 10¹⁷ to 10²¹ per cm³ that give the coefficient the carriers' own sign, and leave the Fermi level within 0.5 eV of the gap.", "Doping only moves the Fermi level in the static crystal's bands, which is crude at 10²¹ per cm³. Phonon drag and polarons are left out, and whether the crystal can be so doped or so heated isn't calculated.", "The remaining notes are on the crystal's structure and ground state.", "The gap in r²SCAN is typically 20 to 30% too narrow, by our tests."], "caution": "Some of these results are doubtful; see the notes after them.", "values": {"net_doping_per_cm3": [1e+18, 1e+19, 1e+20, 1e+21], "seebeck_coefficient_microvolt_per_K": {"300 K": [-474, -280, -113, -17], "600 K": [-562, -365, -175, -34], "900 K": [-606, -408, -214, -51]}, "seebeck_coefficient_with_scattering_by_density_of_states_microvolt_per_K": {"300 K": [-416, -225, -84, 1], "600 K": [-519, -323, -148, -13], "900 K": [-572, -374, -186, -33]}, "seebeck_coefficient_by_axis_microvolt_per_K": {"a": {"300 K": [-478, -284, -116, -20], "600 K": [-566, -368, -178, -41], "900 K": [-610, -412, -218, -58]}, "b": {"300 K": [-424, -228, -43, null], "600 K": [-484, -286, -90, null], "900 K": [-519, -321, null, null]}, "c": {"300 K": [-471, -278, -111, 2], "600 K": [-558, -361, -172, 1], "900 K": [-597, -399, -203, -5]}}, "conductivity_over_relaxation_time_1e18_per_ohm_m_s": {"300 K": [0.055, 0.55, 5.2, 39], "600 K": [0.052, 0.52, 5.0, 38], "900 K": [0.049, 0.49, 4.8, 37]}, "conductivity_over_relaxation_time_by_axis_1e18_per_ohm_m_s": {"a": {"300 K": [0.13, 1.3, 12, 99], "600 K": [0.12, 1.2, 12, 98], "900 K": [0.12, 1.2, 11, 96]}, "b": {"300 K": [0.007, 0.067, 0.37, null], "600 K": [0.0039, 0.038, 0.26, null], "900 K": [0.0025, 0.025, null, null]}, "c": {"300 K": [0.033, 0.33, 3.1, 17], "600 K": [0.031, 0.3, 2.9, 16], "900 K": [0.028, 0.28, 2.7, 15]}}, "undoped_seebeck_coefficient_microvolt_per_K": {"900 K": -544}, "undoped_seebeck_coefficient_with_scattering_by_density_of_states_microvolt_per_K": {"900 K": -832}, "undoped_seebeck_coefficient_by_axis_microvolt_per_K": {"a": {"900 K": -801}, "b": {"900 K": 836}, "c": {"900 K": null}}, "undoped_conductivity_over_relaxation_time_1e18_per_ohm_m_s": {"900 K": 4.6e-05}, "undoped_conductivity_over_relaxation_time_by_axis_1e18_per_ohm_m_s": {"a": {"900 K": 9.7e-05}, "b": {"900 K": 9.3e-06}, "c": {"900 K": 3.3e-05}}, "undoped_carriers_of_each_sign_per_cm3": {"900 K": 690000000000000.0}, "fermi_level_above_the_conduction_band_bottom_eV": {"300 K": [-0.07, -0.01, 0.08, 0.43], "600 K": [-0.21, -0.09, 0.06, 0.42], "900 K": [-0.36, -0.18, 0.02, 0.41]}, "conductivity_mass_in_electron_masses": {"300 K": [0.51, 0.51, 0.54, 0.72], "600 K": [0.54, 0.54, 0.56, 0.74], "900 K": [0.57, 0.57, 0.59, 0.76]}, "seebeck_mass_in_electron_masses": {"300 K": [0.86, 0.87, 0.9, 0.56], "600 K": [0.85, 0.85, 0.83, 0.58], "900 K": [0.8, 0.8, 0.77, 0.57]}, "highest_power_factor_over_relaxation_time_1e10_W_per_m_K2_s": {"300 K": 6.9, "600 K": 16, "900 K": 23}, "doping_at_that_power_factor_per_cm3": {"300 K": 7e+19, "600 K": 1e+20, "900 K": 2e+20}, "seebeck_coefficient_at_that_power_factor_microvolt_per_K": {"300 K": -135, "600 K": -158, "900 K": -167}, "gap_of_these_bands_eV": 1.91}, "structure": {"cell": {"a": 3.875, "b": 17.241, "c": 12.283}, "sites": [["Sr", "4a", 0, 0.1078, 0], ["Sr", "4a", 0, 0.1255, 0.3705], ["Zn", "4a", 0, 0.4447, 0.237], ["Hf", "4a", 0, 0.2109, 0.6643], ["S", "4a", 0, 0.0612, 0.6338], ["S", "4a", 0, 0.2845, 0.0247], ["S", "4a", 0, 0.3037, 0.3048], ["S", "4a", 0, 0.3539, 0.6794], ["S", "4a", 0, 0.4999, 0.4023]], "relaxed_in": "r²SCAN", "starting_structure": "a calculated one from the Alexandria database"}, "ground_state": {"method": "r²SCAN", "program": "dft", "energy_above_hull_meV_per_atom": 24, "magnetic_order": "none"}, "notes_on_the_results": {"notes": ["The bands are r²SCAN's, corrected by a fit to HSE06's own levels at 36 k-points. Near the edges the fit misses a point that is left out of it by about 5 meV, on average.", "The bands have a gap of 1.91 eV, against a gap of 1.37 eV in r²SCAN with spin–orbit coupling.", "The sums count the calculated bands' states within 1.2 eV of the band edges, with BoltzTraP2's limit on the Fermi function's argument (fd._FD_XMAX) set to 60. For the second set, our script finds the mean squared velocity at each energy in bins of 0.005 meV, on up to eight randomly shifted k-meshes.", "BoltzTraP2 interpolated the bands from 270 k-points that symmetry leaves distinct, and misses further points near the edges by about 2 meV. The crystal's lattice planes lie up to 12.3 Å apart, so each k-point near a band edge was put on a line of 12 across the zone, at right angles to those planes. As a check, the sums were repeated with lines of half as many, and with a Fourier series that is smoother from one line to the next, each time with other random shifts. That changes the given tables of Seebeck coefficients and conductivities by 3% or less, with a coefficient's size taken as at least 86 μV/K and at most 500. Any that it changes by over 5%, or doesn't give, is null, as is an axis's coefficient wherever its conductivity is. So is any mass or power factor that rests on one, or itself changes by over 10%, or whose best doping isn't settled. The values along an axis are null wherever it conducts under 2% as well as the best, since the fit's errors of a few meV can exceed the bands' own dispersion along it.", "The undoped values hang on the gap, and the coefficient above all on the assumption that electrons and holes have the same relaxation time. At 900 K they hold only for a perfect crystal, since a real one's defects can outnumber so few carriers. At 300 and 600 K so few carriers cross the gap that they aren't given.", "The values without an axis are for grains of all orientations side by side. It can conduct under 5% as well along b as it does at best, so the coefficient there is of little use."]}, "run_times": {"this_property": ["r²SCAN+SOC single point with band energies, 6 runs (18 atoms, 24 k-points): from 26 s (bands at 9 k-points) to 3.0 min (bands at 77 k-points) on 16 vCPUs (Intel Xeon), summing to 7.9 min.", "Gaussian-process model of a hybrid's correction to the bands, 3 runs: 1 to 2 s each on 4 vCPUs (AMD EPYC), summing to 4 s.", "HSE06+SOC single point with band energies, 3 runs (18 atoms, 10 k-points, light settings): from 5.0 min (bands at 9 k-points) to 6.0 min (bands at 12 k-points) on 32 vCPUs (Intel Xeon), summing to 16 min.", "r²SCAN+SOC single point with band energies, 2 runs (18 atoms, 24 k-points, bands at 57 k-points): 1.7 to 3.3 min each on 16 vCPUs (Intel Xeon).", "BoltzTraP2, band interpolation and Boltzmann transport, 3 runs (18 atoms, 24 bands): from 16 s (222 irreducible k-points) to 22 s (270 irreducible k-points) on 4 vCPUs (AMD EPYC), summing to 58 s.", "Together these used 12 vCPU-hours."]}}